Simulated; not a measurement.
{"material": "hydrogenated amorphous silicon, with 10% H", "defect": "H vacancy", "method": "These results are calculated by density functional theory, in the hybrid HSE06 unless a key names another functional. The film is modelled by 6 periodic cells, with no surface, which were chosen from 20 for a low energy, a wide gap and few dangling bonds. First learned NEP potentials quenched them from the melt at about 20 K/ps and a chosen density, with springs against gas molecules, and the learned PET-MAD-S 1.6 annealed those. r²SCAN then aged each by keeping whichever of over 100 local disturbances lowered it, and r²SCAN+rVV10 relaxed it to zero stress. Plain r²SCAN then relaxed its atoms once more. Each site is a random H atom of a cell. The film only relaxes about the defect, and isn't melted or annealed with it. The search can move the defect by a bond or more, and to another place at each charge. A plane-wave PAW code relaxed each charge at fixed volume and spin, first in r²SCAN (500 eV) from distorted starts and from the neighbouring charges' structures, and then in HSE06 (450 eV) from the best of those, at Γ. Spin–orbit coupling and zero-point motion are left out. Charged cells have Kumagai and Oba's correction, and vertical levels that of Gake et al., both in our own code, with the film's dielectric constants from perturbation theory in r²SCAN, at Γ in one to three of its cells.", "known_error": "The cell's size and the search weren't tested for this film. In oxides and nitrides each moved a site's level in HSE06 by about 0.2 eV. Three of its six cells have a three-fold Si of their own, and HSE06 gaps about 0.35 eV narrower. A state with no unpaired electron may hold its pair away from any added defect.", "check_against_measurements": "Only one quantity was checked in this film. In HSE06, the U of the dangling bond that an H vacancy leaves was 0.15 eV, with a standard deviation of 0.24 over four sites, against about 0.3 from spin resonance.", "definitions": "A level is the Fermi level at which two relaxed charges are equal in energy, whatever barrier lies between them. A vertical level keeps the atoms of its first charge, and has no attraction between electron and hole. Each method's edges are its own highest filled and lowest empty levels of the same cell with nothing added. They can be tail states, and they and the film's own traps can lie on the miscoordinated atoms that a fast quench leaves. U is the level at which a charge gains an electron less that at which it loses one. It is given only at sites where every carrier is on or beside the defect, so its mean needn't be the difference of the mean levels. A carrier counts as spread if under about half of it lies in a sphere of 15 atoms' volume. So small a cell can't hold a shallow, hydrogen-like state. A state with no unpaired electron is spin-restricted. Each method has its own state of each charge, which is the lowest that it found, except that one with a spread carrier has to be 0.7 eV lower to count, and one with a carrier trapped elsewhere 0.5 eV. Charges that weren't tried can be lower, as the film itself can trap further carriers. A bond is any contact within 0.45 Å of the covalent radii's sum that no third atom bridges at over 80°. Formation energies have the Fermi level at the method's own valence edge, and exchange atoms with H₂ molecules. They leave out what the glass itself gained, where undoing the defect shows a gain. That as first relaxed is of the vacancy where it was made, with no search. An atom's spin or share is that in its Voronoi cell.", "charges_tried": ["+1", "0", "−1"], "site": "6 of 6", "place_angstrom": [0.98, 7.76, 1.37], "bonds_of_the_H_that_was_there_in_r2scan": "Si at 1.49 Å", "the_host_cells_atoms_by_number_of_bonds_in_r2scan": {"H": {"1": 12}, "Si": {"3": 1, "4": 106, "5": 1}}, "structure_before_relaxing_made_from_the_r2scan_host": {"lattice_angstrom": [[13.174, 0.155, 0.057], [0.155, 13.346, 0.019], [0.055, 0.02, 13.402]], "positions_angstrom": {"H1": [8.73, 8.88, 10.59], "H2": [8.87, 8.3, 12.71], "H3": [8.32, 7.28, 2.36], "H4": [7.43, 6.18, 13.3], "H5": [7.89, 8.59, 5.2], "H6": [7.58, 9.96, 12.25], "H7": [3.01, 10.87, 12.36], "H8": [6.79, 5.69, 2.52], "H9": [5.82, 7.02, 4.02], "H10": [2.49, 8.46, 10.81], "H11": [2.78, 8.41, 13.2], "Si12": [1.88, 12.09, 1.25], "Si13": [10.55, 8.74, 6.7], "Si14": [13.14, 8.97, 1.74], "Si15": [7.69, 12.58, 4.71], "Si16": [10.42, 6.72, 9.71], "Si17": [1.54, 11.59, 7.45], "Si18": [0.99, 12.81, 3.34], "Si19": [7.67, 11.09, 8.77], "Si20": [6.32, 5.32, 6.78], "Si21": [9.01, 3.69, 9.02], "Si22": [6.69, 1.32, 7.32], "Si23": [13.17, 11.46, 11.58], "Si24": [10.06, 4.46, 5.53], "Si25": [3.15, 5.51, 7.94], "Si26": [11.24, 10.53, 8.08], "Si27": [7.65, 0.56, 11.1], "Si28": [2.85, 9.49, 3.86], "Si29": [5.3, 3.14, 10.08], "Si30": [10.68, 4.52, 12.84], "Si31": [7.09, 2.95, 4.15], "Si32": [2.26, 7.64, 12.03], "Si33": [6.87, 4.23, 2.22], "Si34": [10.9, 12.19, 3.41], "Si35": [2.24, 4.61, 9.88], "Si36": [1.93, 2.17, 6.88], "Si37": [13.14, 2.56, 1.49], "Si38": [4.27, 9.52, 8.78], "Si39": [5.83, 10.72, 7.46], "Si40": [11.52, 8.32, 11.04], "Si41": [4.49, 3.59, 2.11], "Si42": [10.53, 0.31, 7.57], "Si43": [9.77, 1.71, 1.45], "Si44": [4.92, 6.3, 4.97], "Si45": [9.73, 11.33, 13.2], "Si46": [5.14, 13.08, 7.1], "Si47": [2.95, 7.93, 7.69], "Si48": [0.96, 9.14, 7.93], "Si49": [4.59, 12.89, 9.36], "Si50": [9.67, 7.37, 2.99], "Si51": [5.85, 11.39, 5.35], "Si52": [5.68, 8.69, 10.43], "Si53": [9.24, 8.98, 4.67], "Si54": [0.37, 3.09, 5.34], "Si55": [12.61, 4.79, 2.22], "Si56": [11.0, 2.46, 8.43], "Si57": [12.72, 3.58, 11.79], "Si58": [3.47, 4.63, 4.01], "Si59": [8.59, 5.34, 7.17], "Si60": [10.63, 1.2, 3.54], "Si61": [3.6, 1.51, 10.2], "Si62": [0.85, 7.13, 5.0], "Si63": [10.15, 9.06, 12.82], "Si64": [4.02, 11.46, 3.97], "Si65": [12.7, 9.91, 9.81], "Si66": [12.63, 1.98, 10.1], "Si67": [1.59, 2.62, 13.06], "Si68": [13.69, 9.41, 3.95], "Si69": [6.18, 10.37, 12.0], "Si70": [12.03, 13.56, 11.52], "Si71": [11.06, 8.08, 1.29], "Si72": [5.76, 3.46, 12.36], "Si73": [3.56, 3.71, 6.2], "Si74": [3.62, 3.96, 13.35], "Si75": [7.17, 5.39, 12.06], "Si76": [13.22, 7.11, 12.03], "Si77": [7.28, 2.12, 9.4], "Si78": [12.94, 1.68, 3.65], "Si79": [2.9, 11.36, 9.37], "Si80": [4.36, 1.19, 2.47], "Si81": [9.23, 3.97, 1.45], "Si82": [6.54, 0.88, 3.3], "Si83": [5.48, 6.43, 10.84], "Si84": [0.14, 5.27, 10.39], "Si85": [12.21, 5.84, 8.41], "Si86": [6.47, 12.11, 10.48], "Si87": [1.67, 2.36, 9.22], "Si88": [8.88, 11.04, 3.46], "Si89": [5.52, 11.24, 0.67], "Si90": [13.3, 10.91, 0.49], "Si91": [3.43, 5.64, 11.72], "Si92": [5.86, 3.16, 6.13], "Si93": [11.67, 1.0, 0.33], "Si94": [8.63, 0.59, 6.25], "Si95": [9.07, 7.48, 8.01], "Si96": [5.25, 5.21, 8.87], "Si97": [11.99, 6.16, 0.4], "Si98": [2.23, 11.85, 11.53], "Si99": [10.42, 5.12, 3.25], "Si100": [2.76, 0.04, 6.35], "Si101": [3.05, 13.51, 4.07], "Si102": [9.77, 12.04, 9.02], "Si103": [1.05, 4.98, 3.95], "Si104": [7.88, 11.57, 1.32], "Si105": [12.46, 12.14, 6.9], "Si106": [-0.39, 11.35, 4.59], "Si107": [11.88, 4.01, 6.9], "Si108": [9.2, 2.4, 4.94], "Si109": [4.51, 0.14, 0.34], "Si110": [2.75, 0.63, 12.3], "Si111": [7.8, 8.87, 9.42], "Si112": [9.29, 5.05, 10.97], "Si113": [9.83, 12.73, 11.27], "Si114": [3.63, 10.54, 1.87], "Si115": [6.5, 1.32, 12.99], "Si116": [11.47, 12.14, 1.14], "Si117": [7.77, 0.58, 1.36], "Si118": [3.15, 7.77, 5.4], "Si119": [12.69, 7.69, 6.96]}}, "gap_in_hse06_ev": 1.22, "gap_in_r2scan_ev": 0.88, "levels": [{"charges": "+1/0", "above_valence_edge_in_hse06_ev": 0.45, "below_conduction_edge_in_hse06_ev": 0.77, "above_valence_edge_in_r2scan_ev": 0.24}, {"charges": "0/−1", "above_valence_edge_in_hse06_ev": 0.65, "below_conduction_edge_in_hse06_ev": 0.57, "above_valence_edge_in_r2scan_ev": 0.5}], "vertical_levels": [{"from_charge": "0", "to_charge": "−1", "above_valence_edge_in_hse06_ev": 1.01, "below_conduction_edge_in_hse06_ev": 0.21}], "u_by_charge_in_hse06_ev": {"0": 0.21}, "neutral_formation_energy_as_first_relaxed_in_hse06_ev": 1.04, "neutral_formation_energy_as_first_relaxed_in_r2scan_ev": 0.99, "states_in_hse06": [{"charge": "+1", "unpaired_electrons": 0, "lowest_of_the_charges_tried_at_fermi_levels": "below 0.45 eV", "formation_energy_in_hse06_ev": 0.59, "formation_energy_in_r2scan_ev": 0.74, "correction_included_in_hse06_ev": 0.1, "unpaired_electrons_tried_in_either_method": [0], "starts": {"HSE06": 1, "r²SCAN": 10}, "largest_force_ev_per_angstrom": 0.021, "relaxed_positions_of_atoms_that_moved_over_0.15_angstrom": {"H10": [2.6, 8.65, 11.15], "H11": [2.63, 8.2, 13.53], "Si14": [12.6, 9.54, 1.82], "Si32": [2.26, 7.64, 12.2], "Si90": [13.46, 10.95, 0.32]}}, {"charge": "0", "unpaired_electrons": 1, "carriers": "on or beside the defect", "lowest_of_the_charges_tried_at_fermi_levels": "above 0.45 eV and below 0.65 eV", "formation_energy_in_hse06_ev": 1.04, "formation_energy_in_r2scan_ev": 0.98, "atoms_with_most_spin": [{"atom": "Si14", "spin": 0.54, "from_where_the_vacancy_was_made_angstrom": 1.6, "bonds": "Si at 2.29, Si at 2.29, Si at 2.31 Å"}], "unpaired_electrons_tried_in_either_method": [1], "starts": {"HSE06": 1, "r²SCAN": 13}, "largest_force_ev_per_angstrom": 0.017, "relaxed_positions_of_atoms_that_moved_over_0.15_angstrom": {"H10": [2.55, 8.58, 11.04], "H11": [2.69, 8.25, 13.43]}}, {"charge": "−1", "unpaired_electrons": 0, "carriers": "paired, and not located", "lowest_of_the_charges_tried_at_fermi_levels": "above 0.65 eV", "formation_energy_in_hse06_ev": 1.69, "formation_energy_in_r2scan_ev": 1.49, "correction_included_in_hse06_ev": 0.11, "other_minima": [{"uncorrected_energy_over_this_in_hse06_ev": 0.19, "unpaired_electrons": 2, "carriers": "some trapped elsewhere in the film"}], "unpaired_electrons_tried_in_either_method": [0, 2], "starts": {"HSE06": 2, "r²SCAN": 13}, "largest_force_ev_per_angstrom": 0.038, "relaxed_positions_of_atoms_that_moved_over_0.15_angstrom": {"Si14": [13.46, 8.7, 1.57], "Si68": [13.68, 9.38, 3.79], "Si71": [11.19, 8.17, 1.33]}}], "converged_relaxations_on_16_vcpus": {"HSE06": {"count": 4, "median_seconds": 70, "longest_seconds": 124}, "r²SCAN": {"count": 36, "median_seconds": 32, "longest_seconds": 62}}}